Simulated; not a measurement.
{"formula": "AgZn2AlTe4", "space_group": "I-42m", "property": "lattice thermal conductivity", "of": {"temperature_K": 600}, "method": {"name": "the phonons' Boltzmann equation with three-phonon, four-phonon and isotope scattering, and wave-like tunnelling between branches, on forces from r²SCAN+rVV10", "program": "The DFT code, phono3py 4.13 and FourPhonon 1.3, with our own scripts for the force constants", "known_error": "In our tests near 300 K, some in PBEsol, crystals that were too anharmonic for this method or had imaginary modes came out at 0.3 to 4 times the measured value."}, "notes": ["The crystal is taken as perfectly ordered, and any mixing of its elements on one kind of site, as in a solid solution, would usually lower the conductivity, and greatly if their masses differ widely.", "Wavevectors q are in the reciprocal axes of the conventional cell.", "The values leave out spin–orbit coupling.", "The remaining notes are on the crystal's structure and ground state.", "r²SCAN+rVV10 puts Cu's and Ag's filled d levels too high, so such a compound's gap is typically 0.6 to 1.1 eV too narrow, and can close.", "With spin–orbit coupling a gap in r²SCAN+rVV10 is usually too narrow, so it needn't be nearer the real one than the gap without."], "caution": "Some of these results are doubtful; see the notes after them.", "structure": {"cell": {"a": 6.202, "c": 12.129}, "sites": [["Ag", "2a", 0, 0, 0], ["Zn", "4d", 0, 0.5, 0.25], ["Al", "2b", 0, 0, 0.5], ["Te", "8i", 0.2406, 0.2406, 0.3719]], "relaxed_in": "r²SCAN+rVV10", "starting_structure": "a calculated one, made by putting other elements into a structure from the Materials Project or the Crystallography Open Database and relaxing it with the learned potential PET-OMat"}, "values": {"conductivity_W_per_m_K": null}, "ground_state": {"method": "r²SCAN+rVV10", "program": "dft", "energy_above_hull_meV_per_atom": 5, "magnetic_order": "none"}, "notes_on_the_results": {"notes": ["The conductivity isn't settled, since in displacements as large as thermal motion's at 600 K the cubic forces are 30.5% of the harmonic ones, and we trust force constants of the lattice at rest only up to 30%. Its phonons' widths are on average 3.7% of their frequencies. The fitted force constants give no imaginary phonon.", "The solution itself came to 1.92 W/(m K), as a mean over directions. That and the figures below may be far off, and count as no values. In our tests, crystals that were too anharmonic mostly came out at 0.4 to 0.9 times their measured conductivities, but CuI at 4 times. The force constants were fitted to the forces in 140 randomly displaced supercells, with Born charges found by perturbation theory with r²SCAN.", "By direction, the solution came to 1.99 W/(m K) in the plane of a and b, and 1.78 along c.", "The heat capacity is 1.40 MJ/(m³ K). In displacements as large as classical thermal motion's, the cubic forces are 31% of the harmonic ones. The strongest bonds set that figure, which says little of a loosely held atom. Over all the modes, most of which carry little heat, the phonons' widths are on average 3.7% of their frequencies, and would be 1.7% without four-phonon scattering. Four-phonon collisions make 33% of the scattering of those that carry the heat.", "Half of the heat is carried by phonons below 24 cm⁻¹, and nine tenths below 74, in a spectrum that reaches 329 and whose widest gap runs from 191 to 306. Half is carried by free paths of over 62 nm, in modes that hold 0.47% of the heat capacity. Half is carried by phonons that are faster than 1.9 km/s, and half by those that live longer than 33 ps. These medians follow whichever modes still carry the heat, so more scattering can raise them.", "By frequency, 38% of the heat is carried below 20 cm⁻¹, and from there, in steps of 10 cm⁻¹, the shares are 25, 11, 5, 5, 4, 3, 3 and 2%, with 4% above 100. By branch, counted from the lowest at each wavevector, the first 6 carry 32, 25, 18, 3, 5 and 3%, and the other 18 together 15%.", "These are the 8 modes with the largest shares of the heat on this mesh of 1,210 wavevectors, each with its number of equivalent wavevectors, its frequency, speed and lifetime, and their joint share: branch 3 at q = (1/11, 0, 0), ×4, 17 cm⁻¹, 3.5 km/s, 77 ps, 5.3%; branch 1 at q = (1/11, 0, 0), ×4, 11 cm⁻¹, 2.1 km/s, 180 ps, 4.9%; branch 2 at q = (1/11, 0, 0), ×4, 11 cm⁻¹, 2.1 km/s, 160 ps, 4.2%; branch 1 at q = (1/11, 0, 1/5), ×8, 11 cm⁻¹, 1.5 km/s, 150 ps, 3.6%; branch 3 at q = (0, 0, 1/5), ×2, 19 cm⁻¹, 3.4 km/s, 89 ps, 3.5%; branch 3 at q = (1/11, 0, 1/5), ×8, 28 cm⁻¹, 3.5 km/s, 23 ps, 3.0%; branch 3 at q = (1/11, 1/11, 0), ×4, 26 cm⁻¹, 3.6 km/s, 39 ps, 2.6%; branch 2 at q = (1/11, 0, 1/5), ×8, 17 cm⁻¹, 2.2 km/s, 50 ps, 2.5%. The modes nearest Γ also stand for the longer waves that the mesh misses, so their shares, and those of the lowest frequencies, depend on the mesh. The four-phonon rates are sampled at random, so the lifetime and share of a mode that is scattered mostly that way can be far off.", "It would be 57% higher without four-phonon scattering, the same with one isotope of each element, and 1% lower by relaxation times, which treat every collision as resisting the flow. Tunnelling between modes gives 6% of it, or 0.12 W/(m K), which is left out of the shares of the heat above. Our own correction for the longest sound waves, which phono3py's mesh samples poorly, gives 15% of the conductivity. In grains of 100 nm, whose walls scatter every phonon, it is 1.17 W/(m K), or 61% as much. Of the heat in those grains, tunnelling aside, half is carried below 35 cm⁻¹ and nine tenths below 91, and the lowest three branches carry 59%. With the bulk crystal's tunnelling, the conductivity within such a grain is 1.23 W/(m K) along a, 1.23 along b and 1.06 along c. Tunnelling isn't calculated again for the mean values without four-phonon scattering, with one isotope of each element and in grains, but is held at 0.12 W/(m K).", "By the fitted force constants, the lowest optical mode at Γ is 41 cm⁻¹, moving the atoms mostly perpendicular to c, with 46% of its kinetic energy on Te, 35% on Ag and 19% on Zn; and the lowest mode of the waves that double the cell, at q = (1/2, 1/2, 0), is 34 cm⁻¹, moving the atoms mostly perpendicular to c, with 50% of its kinetic energy on Te and 46% on Ag. Under 40 cm⁻¹ the fit can be off by tens of cm⁻¹, and can hide a weak instability.", "A separate calculation of its harmonic spectrum, by frozen waves, found no imaginary mode at its own wavevectors."]}, "run_times": {"this_property": ["Drawing of randomly displaced supercells: 2 s on 4 vCPUs (AMD EPYC).", "r²SCAN+rVV10 single point, 128 runs: from 7 s (24 atoms, 12 k-points) to 33 s (40 atoms, 12 k-points) on 16 vCPUs, summing to 29 min.", "r²SCAN+rVV10 single point, 16 runs (24 atoms, 9 k-points): 17 to 39 s each on 4 vCPUs (AMD EPYC), summing to 5.8 min.", "r²SCAN DFPT permittivity and Born charges with their ground state (8 atoms, 75 k-points, 7×7×7 k-mesh for the density and further k-points of its own for the field's response): 39 s on 16 vCPUs (AMD EPYC).", "phono3py and FourPhonon, phonon Boltzmann transport with three-phonon scattering and randomly sampled four-phonon processes, after a fit of force constants to given forces (8 atoms, 1,210 three-phonon q-points): 2.3 min on 16 vCPUs (Intel Xeon).", "Together these used 8.9 vCPU-hours."]}}